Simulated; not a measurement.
{"material": "amorphous Mg₀.₆Hf₀.₄O₁.₄ on monolayer MoS₂", "family": "amorphous insulators on monolayer channels", "design": {"channel": "MoS2", "host": "Mg", "guest": "Hf", "share": 0.4, "nitrogen": 0}, "what": "one periodic stack of amorphous Mg₀.₆Hf₀.₄O₁.₄ and monolayer MoS₂, with two interfaces", "formula": "Hf21Mg31Mo12H8O77S24", "method": "A stack is periodic, with one perfect trigonal prismatic sheet of 12 formula units between the two faces of a film of the insulator. The film was melted and quenched alone by the learned potential PET-MAD, with every mass set to 25 u, and four hydrogens on each face, which extra anions balance (two H₂O in an oxide). Restraints kept it within 21 Å, the anions apart, and each hydrogen on an anion near its face. That potential, with D3's dispersion, laid the sheet on the film and set the stack's height. Then r²SCAN+rVV10 relaxed its atoms for up to about eight steps at Γ, and r²SCAN at one other k-point lined up the sheet and the film's middle by the potentials at their atoms. The insulator's edges are medians over 6 cells of the glass alone, which PET-MAD quenched and r²SCAN relaxed. They are from PBE0 with 1/ε∞ of exact exchange, in one snapshot of PET-MAD's zero-point and 300 K vibrations. The sheet is cut from the 2H crystal, as r²SCAN+rVV10 relaxes that. Its edges are the free sheet's in HSE06, each moved as spin–orbit coupling moves r²SCAN's. The code is our DFT code, but for the crystal, the spin–orbit shifts and the glass's ε∞, which are VASP's.", "check_against_measurements": {"summary": "This method failed its check, against 20 barriers for holes by photoemission on MoS₂ and WS₂ of one or more layers. A change of insulator was 1.31 eV off (root mean square), where 0.5 was allowed and predicting no change gives 1.28. The values were 1.0 eV off, and the worst, one each of TiO₂ and ZnO, 2.5 eV. Three changes of channel on silica were 0.95 eV off, against 0.57. Six conduction edges by internal photoemission were from 0.4 eV too low to 1.4 eV too high. These figures are from before hydrogen was tethered to the anions in the melt. The channel's gap, which the barrier for electrons subtracts, is unchecked, as are the density, the permittivity and the bonds.", "properties": {}}, "caveats": ["The barriers rest on the dipoles of the film's faces, which the potential and the assumed amount of hydrogen set, and the standard errors leave that out. The potential feels no long-range field, and nothing keeps a film unpolarised. So a stack's barriers are for the film's middle, between faces whose own can differ by 2 eV. An insulator that is grown on a sheet may meet it quite differently, and its screening of the sheet's gap isn't included.", "A stack has a gap if r²SCAN gives it over 0.3 eV at its one k-point. The others are averaged in, and the mean is unsound if they are the majority.", "By our own rule, a cell is partly crystallised if its cations' strongest Bragg peak is over half a perfect crystal's. Glassy ones have 0.15 to 0.4 of it, and some lie between.", "The hybrid's gaps of these glasses can miss those of real films by about 2 eV either way. Silica's is 9.9 eV against a measured 8.9 (Afanas'ev and Stesmans, 2000).", "The quick quench leaves defects in some films, such as molecules of water, or silicon with under four anions."], "this_stack": {"electron_barrier_ev": 3.298, "hole_barrier_ev": 0.822, "r2scan_gap_at_one_k_point_ev": 1.715}, "mean_of_all_stacks": {"electron_barrier_ev": 3.024, "hole_barrier_ev": 1.099, "percent_with_a_gap": 100.0}, "partly_crystallised": false, "strongest_bragg_peak_of_the_cations": 0.432, "closest_pair_across_without_hydrogen": {"atoms": "S–O", "angstrom": 3.03}, "hydrogens_on_no_anion": 0, "oxygens_with_two_or_more_hydrogens": 0, "quench_ps": 15.6, "structure_from_learned_potential": {"lattice_angstrom": [[11.0, 0.0, 0.0], [-5.5, 9.526, 0.0], [0.0, 0.0, 23.967]], "sites_fractional": [["Mo", 0.1846, 0.6832, 0.0663], ["S", 0.8517, 0.3494, 0.0012], ["S", 0.8504, 0.3497, 0.131], ["Mo", 0.3492, 0.0152, 0.0659], ["S", 0.0186, 0.6841, 0.0009], ["S", 0.0199, 0.6859, 0.1298], ["Mo", 0.1844, 0.1834, 0.0668], ["S", 0.8504, 0.8504, 0.002], ["S", 0.8525, 0.8505, 0.1318], ["Mo", 0.3514, 0.5165, 0.0675], ["S", 0.0174, 0.1827, 0.002], ["S", 0.0178, 0.1837, 0.132], ["Mo", 0.5177, 0.8504, 0.068], ["S", 0.1849, 0.5158, 0.0021], ["S", 0.1834, 0.5168, 0.1319], ["Mo", 0.5169, 0.3504, 0.0659], ["S", 0.1841, 0.0177, 0.0012], ["S", 0.1843, 0.0166, 0.1313], ["Mo", 0.6853, 0.6843, 0.0674], ["S", 0.3505, 0.3504, 0.0016], ["S", 0.3512, 0.349, 0.1319], ["Mo", 0.8511, 0.0166, 0.0672], ["S", 0.5191, 0.6856, 0.0041], ["S", 0.5185, 0.6838, 0.1327], ["Mo", 0.6846, 0.1824, 0.0658], ["S", 0.3512, 0.8483, 0.0025], ["S", 0.3497, 0.8502, 0.1318], ["Mo", 0.8515, 0.5171, 0.0658], ["S", 0.5169, 0.1828, 0.0009], ["S", 0.5165, 0.1828, 0.1288], ["Mo", 0.0181, 0.8509, 0.066], ["S", 0.6838, 0.518, 0.0015], ["S", 0.684, 0.5159, 0.131], ["Mo", 0.0175, 0.3492, 0.0667], ["S", 0.6839, 0.0146, 0.002], ["S", 0.6846, 0.0177, 0.1321], ["Mg", 0.839, 0.2713, 0.6226], ["Hf", 0.2772, 0.2347, 0.5282], ["O", 0.0786, 0.174, 0.5081], ["O", 0.3462, 0.8233, 0.499], ["O", 0.7407, 0.8855, 0.3612], ["O", 0.4943, 0.4331, 0.2685], ["Mg", 0.2396, 0.017, 0.746], ["O", 0.4499, 0.5845, 0.8914], ["Hf", 0.6897, 0.4978, 0.7923], ["Hf", 0.8768, 0.8401, 0.395], ["Mg", 0.4758, 0.6363, 0.6337], ["O", 0.2915, 0.4233, 0.378], ["O", 0.6685, 0.2179, 0.4103], ["Mg", 0.6325, 0.944, 0.619], ["O", 0.9189, 0.2672, 0.4337], ["O", 0.9138, 0.4889, 0.6283], ["O", 0.0721, 0.8369, 0.7798], ["Mg", 0.2828, 0.8741, 0.5674], ["O", 0.5227, 0.2881, 0.3511], ["O", 0.7766, 0.4289, 0.4781], ["O", 0.161, 0.6551, 0.7214], ["O", 0.5651, 0.4038, 0.8555], ["O", 0.6796, 0.3624, 0.7306], ["O", 0.5189, 0.7881, 0.6957], ["O", 0.8969, 0.0333, 0.7787], ["O", 0.7959, 0.4248, 0.3343], ["O", 0.4926, 0.3636, 0.5198], ["O", 0.8939, 0.5727, 0.2364], ["O", 0.1623, 0.5515, 0.4692], ["Mg", 0.9444, 0.089, 0.5686], ["Mg", 0.64, 0.5742, 0.5063], ["O", 0.3292, 0.6922, 0.6016], ["O", 0.7514, 0.0528, 0.5541], ["O", 0.5679, 0.8297, 0.8059], ["Mg", 0.4124, 0.2337, 0.2733], ["Mg", 0.4902, 0.1564, 0.5774], ["Mg", 0.1867, 0.4906, 0.7342], ["Hf", 0.2094, 0.1897, 0.3685], ["O", 0.4821, 0.4443, 0.7599], ["Mg", 0.8348, 0.3226, 0.7917], ["Mg", 0.9814, 0.1089, 0.6939], ["Mg", 0.0716, 0.6656, 0.7979], ["O", 0.3018, 0.9179, 0.4063], ["Mg", 0.546, 0.8082, 0.3315], ["O", 0.5459, 0.4999, 0.6506], ["O", 0.1678, 0.7883, 0.2839], ["Hf", 0.6895, 0.9635, 0.7461], ["O", 0.18, 0.6479, 0.8615], ["O", 0.3884, 0.1677, 0.6889], ["O", 0.0071, 0.3355, 0.7586], ["O", 0.3358, 0.5842, 0.7871], ["O", 0.9673, 0.9276, 0.5843], ["O", 0.4647, 0.9804, 0.6228], ["Hf", 0.3944, 0.7035, 0.8518], ["Mg", 0.0266, 0.6645, 0.6682], ["Mg", 0.7967, 0.7765, 0.6213], ["O", 0.6027, 0.4987, 0.4199], ["Hf", 0.3649, 0.3057, 0.8246], ["O", 0.1936, 0.263, 0.8677], ["O", 0.4196, 0.903, 0.874], ["Mg", 0.1685, 0.369, 0.613], ["Mg", 0.0184, 0.2951, 0.2895], ["O", 0.5203, 0.9826, 0.3344], ["O", 0.6489, 0.2737, 0.6252], ["O", 0.6721, 0.9905, 0.4502], ["Hf", 0.1596, 0.7621, 0.4482], ["O", 0.5558, 0.1892, 0.2524], ["Hf", 0.7445, 0.1776, 0.4901], ["O", 0.2117, 0.2606, 0.7569], ["Mg", 0.9546, 0.8198, 0.5184], ["Hf", 0.0438, 0.2197, 0.8127], ["Mg", 0.1568, 0.0117, 0.6246], ["O", 0.0399, 0.849, 0.4428], ["O", 0.2941, 0.4793, 0.6723], ["O", 0.5551, 0.1559, 0.5034], ["Mg", 0.4714, 0.9111, 0.4255], ["Mg", 0.6717, 0.8564, 0.5079], ["O", 0.0677, 0.7145, 0.53], ["Mg", 0.4738, 0.0397, 0.8156], ["Mg", 0.7193, 0.4791, 0.6496], ["O", 0.6608, 0.1287, 0.7788], ["O", 0.253, 0.4279, 0.5401], ["O", 0.9861, 0.2211, 0.6324], ["O", 0.1014, 0.4926, 0.3066], ["O", 0.8762, 0.516, 0.8084], ["O", 0.6315, 0.7767, 0.5872], ["O", 0.8634, 0.6877, 0.6826], ["O", 0.5059, 0.6523, 0.4904], ["Mg", 0.1975, 0.5497, 0.3851], ["O", 0.2642, 0.0876, 0.3167], ["O", 0.2486, 0.2404, 0.6153], ["O", 0.1862, 0.8405, 0.6408], ["O", 0.8498, 0.6828, 0.3426], ["O", 0.2858, 0.0614, 0.5563], ["Hf", 0.3378, 0.8099, 0.6784], ["Hf", 0.9031, 0.5221, 0.5454], ["O", 0.5457, 0.6189, 0.3366], ["Mg", 0.5253, 0.6489, 0.7569], ["Hf", 0.9863, 0.5962, 0.3075], ["O", 0.3581, 0.1284, 0.8113], ["O", 0.7861, 0.6115, 0.5659], ["O", 0.3931, 0.7136, 0.3926], ["Hf", 0.3737, 0.3451, 0.6858], ["O", 0.321, 0.2096, 0.4401], ["O", 0.1923, 0.286, 0.2895], ["O", 0.4045, 0.9605, 0.7375], ["Hf", 0.9128, 0.8369, 0.7408], ["Mg", 0.8699, 0.4122, 0.4101], ["O", 0.0443, 0.6084, 0.3912], ["O", 0.4021, 0.6836, 0.2672], ["O", 0.0801, 0.0037, 0.6998], ["Hf", 0.3585, 0.4899, 0.2956], ["Mg", 0.8341, 0.0843, 0.3869], ["O", 0.8299, 0.1837, 0.3159], ["Hf", 0.647, 0.5037, 0.3367], ["Hf", 0.5703, 0.1621, 0.6984], ["Hf", 0.3317, 0.6358, 0.5208], ["O", 0.7122, 0.0933, 0.6787], ["Mg", 0.3181, 0.9448, 0.3289], ["Hf", 0.5387, 0.291, 0.4456], ["O", 0.7868, 0.7838, 0.4721], ["O", 0.9118, 0.3348, 0.542], ["O", 0.8004, 0.9081, 0.6888], ["Hf", 0.6546, 0.1903, 0.3269], ["Mg", 0.0682, 0.3452, 0.4914], ["O", 0.9114, 0.2635, 0.8591], ["O", 0.01, 0.0606, 0.3826], ["O", 0.7253, 0.6941, 0.7799], ["Mg", 0.4716, 0.5878, 0.4132], ["H", 0.3298, 0.7036, 0.2558], ["H", 0.1509, 0.8226, 0.2495], ["H", 0.8287, 0.5503, 0.2064], ["H", 0.5724, 0.1671, 0.2153], ["H", 0.3514, 0.8985, 0.9004], ["H", 0.5227, 0.5637, 0.9001], ["H", 0.1181, 0.5675, 0.8838], ["H", 0.8882, 0.2474, 0.8981]]}, "structure_after_r2scan": {"lattice_angstrom": [[11.0, 0.0, 0.0], [-5.5, 9.526, 0.0], [0.0, 0.0, 23.967]], "sites_fractional": [["Mo", 0.1304, 0.7178, 0.0595], ["S", 0.7983, 0.3847, 0.9936], ["S", 0.7954, 0.3834, 0.1234], ["Mo", 0.2971, 0.0521, 0.0591], ["S", 0.9654, 0.7187, 0.9935], ["S", 0.9642, 0.7194, 0.124], ["Mo", 0.1318, 0.2185, 0.0598], ["S", 0.7983, 0.886, 0.9934], ["S", 0.7975, 0.8842, 0.124], ["Mo", 0.2976, 0.5514, 0.0592], ["S", 0.9648, 0.218, 0.9949], ["S", 0.9644, 0.218, 0.125], ["Mo", 0.4642, 0.8853, 0.0588], ["S", 0.1301, 0.5505, 0.9945], ["S", 0.1314, 0.5517, 0.1248], ["Mo", 0.4643, 0.3857, 0.0588], ["S", 0.1314, 0.0529, 0.9937], ["S", 0.1309, 0.051, 0.1246], ["Mo", 0.6312, 0.7187, 0.0584], ["S", 0.2965, 0.3841, 0.9943], ["S", 0.2989, 0.386, 0.1249], ["Mo", 0.7974, 0.0514, 0.0594], ["S", 0.4632, 0.7188, 0.9933], ["S", 0.4652, 0.7189, 0.1237], ["Mo", 0.63, 0.2179, 0.0584], ["S", 0.2961, 0.8847, 0.9945], ["S", 0.2976, 0.8853, 0.1244], ["Mo", 0.7983, 0.5522, 0.0587], ["S", 0.4632, 0.2184, 0.9932], ["S", 0.4637, 0.219, 0.1238], ["Mo", 0.9647, 0.8854, 0.0587], ["S", 0.6319, 0.5518, 0.9938], ["S", 0.6315, 0.5527, 0.1239], ["Mo", 0.9643, 0.3848, 0.0597], ["S", 0.6311, 0.0515, 0.9935], ["S", 0.6301, 0.0516, 0.124], ["Mg", 0.8531, 0.2666, 0.6229], ["Hf", 0.2936, 0.2262, 0.53], ["O", 0.0951, 0.1666, 0.5096], ["O", 0.3576, 0.8117, 0.5022], ["O", 0.7527, 0.8739, 0.3618], ["O", 0.501, 0.4232, 0.2679], ["Mg", 0.2406, 0.0411, 0.7551], ["O", 0.4539, 0.5387, 0.8865], ["Hf", 0.7123, 0.4889, 0.7959], ["Hf", 0.8893, 0.8298, 0.396], ["Mg", 0.4869, 0.625, 0.6388], ["O", 0.3047, 0.4125, 0.3804], ["O", 0.6835, 0.2137, 0.4108], ["Mg", 0.6513, 0.9364, 0.6225], ["O", 0.9319, 0.2583, 0.435], ["O", 0.9271, 0.4833, 0.63], ["O", 0.0882, 0.846, 0.7829], ["Mg", 0.2864, 0.8619, 0.5694], ["O", 0.5399, 0.2835, 0.3504], ["O", 0.7893, 0.4309, 0.478], ["O", 0.176, 0.6523, 0.7246], ["O", 0.5972, 0.3935, 0.861], ["O", 0.6999, 0.3559, 0.7327], ["O", 0.5253, 0.7688, 0.7004], ["O", 0.8984, 0.0171, 0.7851], ["O", 0.8109, 0.4181, 0.3318], ["O", 0.5059, 0.3613, 0.5191], ["O", 0.9376, 0.559, 0.2305], ["O", 0.1783, 0.5434, 0.4725], ["Mg", 0.9573, 0.0785, 0.5685], ["Mg", 0.6533, 0.5689, 0.5072], ["O", 0.338, 0.6797, 0.607], ["O", 0.7634, 0.0417, 0.5548], ["O", 0.5779, 0.8066, 0.8127], ["Mg", 0.4301, 0.2263, 0.2752], ["Mg", 0.5036, 0.1408, 0.5798], ["Mg", 0.1955, 0.4845, 0.7354], ["Hf", 0.2225, 0.1816, 0.3704], ["O", 0.5012, 0.433, 0.7669], ["Mg", 0.8624, 0.3165, 0.7912], ["Mg", 0.9634, 0.1042, 0.6958], ["Mg", 0.0922, 0.6746, 0.799], ["O", 0.3123, 0.9042, 0.4087], ["Mg", 0.5579, 0.8, 0.3312], ["O", 0.5635, 0.4943, 0.6581], ["O", 0.1803, 0.7828, 0.2864], ["Hf", 0.6855, 0.9471, 0.7516], ["O", 0.1895, 0.6322, 0.862], ["O", 0.4022, 0.1541, 0.6974], ["O", 0.024, 0.3057, 0.7529], ["O", 0.3435, 0.5648, 0.7901], ["O", 0.9777, 0.9177, 0.5866], ["O", 0.4817, 0.9715, 0.6257], ["Hf", 0.4024, 0.6795, 0.8549], ["Mg", 0.0414, 0.6605, 0.67], ["Mg", 0.8062, 0.7651, 0.6234], ["O", 0.6179, 0.4953, 0.4191], ["Hf", 0.3904, 0.3052, 0.8346], ["O", 0.2048, 0.2435, 0.873], ["O", 0.4191, 0.8787, 0.8732], ["Mg", 0.1863, 0.3541, 0.6169], ["Mg", 0.0311, 0.2874, 0.2942], ["O", 0.5322, 0.9763, 0.3339], ["O", 0.6605, 0.2642, 0.6278], ["O", 0.6816, 0.98, 0.4507], ["Hf", 0.1704, 0.7487, 0.4507], ["O", 0.5768, 0.189, 0.2497], ["Hf", 0.7559, 0.1666, 0.4906], ["O", 0.24, 0.2401, 0.7655], ["Mg", 0.9663, 0.812, 0.5201], ["Hf", 0.0644, 0.2014, 0.8133], ["Mg", 0.166, 0.006, 0.6291], ["O", 0.0483, 0.8323, 0.444], ["O", 0.3058, 0.4614, 0.678], ["O", 0.5716, 0.1542, 0.5049], ["Mg", 0.4803, 0.8957, 0.4278], ["Mg", 0.6815, 0.8471, 0.5097], ["O", 0.0802, 0.7061, 0.5331], ["Mg", 0.4921, 0.0337, 0.82], ["Mg", 0.7351, 0.4719, 0.6537], ["O", 0.6851, 0.1256, 0.786], ["O", 0.2676, 0.4185, 0.5439], ["O", 0.9983, 0.2129, 0.6298], ["O", 0.1217, 0.4864, 0.309], ["O", 0.9029, 0.5117, 0.8073], ["O", 0.6386, 0.7642, 0.5896], ["O", 0.8797, 0.6851, 0.6852], ["O", 0.5163, 0.6451, 0.4911], ["Mg", 0.2109, 0.538, 0.3885], ["O", 0.2799, 0.0813, 0.3184], ["O", 0.2741, 0.2339, 0.6183], ["O", 0.2014, 0.8388, 0.6448], ["O", 0.8644, 0.6749, 0.3409], ["O", 0.2985, 0.0514, 0.5581], ["Hf", 0.355, 0.8063, 0.6807], ["Hf", 0.9118, 0.515, 0.5469], ["O", 0.556, 0.6099, 0.3362], ["Mg", 0.5409, 0.6335, 0.7608], ["Hf", 0.004, 0.5877, 0.309], ["O", 0.381, 0.1253, 0.8194], ["O", 0.797, 0.605, 0.568], ["O", 0.405, 0.7039, 0.3909], ["Hf", 0.3918, 0.3347, 0.6914], ["O", 0.3366, 0.2002, 0.4409], ["O", 0.2023, 0.2766, 0.2916], ["O", 0.4541, 0.9529, 0.7414], ["Hf", 0.9219, 0.8348, 0.7433], ["Mg", 0.8808, 0.4044, 0.4111], ["O", 0.0566, 0.5954, 0.393], ["O", 0.4132, 0.6736, 0.2646], ["O", 0.0809, 0.0095, 0.7021], ["Hf", 0.3674, 0.4815, 0.2971], ["Mg", 0.8455, 0.0724, 0.3883], ["O", 0.8414, 0.1737, 0.3178], ["Hf", 0.6595, 0.4985, 0.3366], ["Hf", 0.5891, 0.1559, 0.7021], ["Hf", 0.3452, 0.6257, 0.526], ["O", 0.7347, 0.0897, 0.6828], ["Mg", 0.3305, 0.9364, 0.3318], ["Hf", 0.5544, 0.288, 0.4466], ["O", 0.7991, 0.7782, 0.4734], ["O", 0.9175, 0.3267, 0.5422], ["O", 0.7991, 0.8942, 0.6928], ["Hf", 0.6678, 0.1831, 0.3277], ["Mg", 0.0803, 0.337, 0.4943], ["O", 0.9615, 0.2872, 0.8575], ["O", 0.0233, 0.0489, 0.3845], ["O", 0.7433, 0.6833, 0.7847], ["Mg", 0.4852, 0.5815, 0.4138], ["H", 0.3378, 0.692, 0.257], ["H", 0.1587, 0.8229, 0.2547], ["H", 0.8522, 0.4944, 0.2119], ["H", 0.584, 0.1413, 0.2174], ["H", 0.3386, 0.8689, 0.8932], ["H", 0.5441, 0.557, 0.9002], ["H", 0.12, 0.5356, 0.8703], ["H", 0.946, 0.2765, 0.8971]]}, "definitions": "The barrier for holes is the channel's valence edge less the insulator's, and that for electrons is the insulator's conduction edge less the channel's. By our own rule, the glass's valence edge passes over one filled level for every 20 anions, which in oxides usually puts it 0.2 to 0.7 eV under the highest, and with nitrogen can put it further. Its conduction edge passes over up to as many empty levels that are spread over fewer than ten atoms.", "run_times": ["r²SCAN and HSE06 on the channel in our DFT code, 2 runs (3 to 12 atoms): 8 to 30 s each on 16 vCPUs (AMD EPYC, Intel Xeon).", "melt, quench and vibrations of the glass with PET-MAD, 6 runs (113 atoms): 3,678 to 3,972 s each on 4 vCPUs (AMD EPYC).", "r²SCAN relaxation of the glass in our DFT code, 6 runs (113 atoms): 161 to 482 s each on 16 vCPUs (AMD EPYC, Intel Xeon).", "levels of the glass in our DFT code, once with HSE06 and twice with dielectric-dependent PBE0, 6 runs (113 atoms): 420 to 601 s each on 16 vCPUs (AMD EPYC).", "melt and quench of the film with PET-MAD, 16 runs (137 atoms): 1,039 to 3,076 s each on 4 vCPUs (AMD EPYC, Intel Xeon).", "relaxation of the sheet on the film with PET-MAD and D3, 16 runs (173 atoms): 224 to 671 s each on 4 vCPUs (AMD EPYC, Intel Xeon).", "r²SCAN+rVV10 relaxation of the stack in our DFT code, 16 runs (173 atoms): 75 to 170 s each on 16 vCPUs (AMD EPYC, Intel Xeon)."]}